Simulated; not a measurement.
{"formula": "Hf3Au2Al", "space_group": "Fd-3m", "property": "Bader charges", "method": {"name": "r²SCAN, with Bader's analysis of the density", "program": "our DFT code", "known_error": "In our tests on over 100 crystals, our DFT code's and VASP's mean charges of an element differed by 0.01 e in the median, and by about 0.3 e at most, in perchlorates, where our DFT code's match a calculation with all the electrons."}, "notes": ["A Bader charge is not an oxidation state: in a salt it's usually smaller, and in an alloy it also counts how the atoms share the space.", "Our own script averages the atoms' charges, and gives any maximum of the density on a bond between two like atoms of a non-metal or metalloid to those atoms.", "Electrons between the atoms, as in an electride, count as an atom's unless the density has a maximum there.", "The values leave out spin–orbit coupling."], "structure": {"origin_choice": 2, "cell": {"a": 12.24}, "sites": [["Hf", "48f", 0.4289, 0.125, 0.125], ["Au", "32e", 0.2135, 0.2135, 0.2135], ["Al", "16c", 0, 0, 0]], "relaxed_in": "r²SCAN", "starting_structure": "a calculated one from the Materials Project"}, "values": {"mean_charges_e": {"Hf": 1.06, "Au": -2.32, "Al": 1.48}, "mean_basin_volumes_Å3": {"Hf": 18.1, "Au": 26.1, "Al": 8.2}}, "ground_state": {"method": "r²SCAN", "program": "our DFT code", "energy_above_hull_meV_per_atom": 95, "magnetic_order": "none"}, "run_times": {"this_property": ["Our DFT code, r²SCAN single point with Bader charges (24 atoms, 6×6×6 k-mesh): 85 s on 4 vCPUs (AMD EPYC)."]}}